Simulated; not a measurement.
{"formula": "TlLuMnSe3", "space_group": "Cmcm", "property": "orbital make-up of the electronic states", "method": {"name": "r²SCAN+rVV10, with Löwdin's projections of the states", "program": "our DFT code", "known_error": "In our tests on 61 crystals, our DFT code and VASP agreed within 0.05 eV on a centre and 1 point on a share nine times in ten, but another choice of orbitals often changes a share by 10 to 60% of itself, and typically moves a centre by 0.1 eV, or by 0.3 for an early metal's d and 0.7 for a metal's p."}, "notes": ["Our DFT code projects the states on free atoms' orbitals, made orthogonal by Löwdin's method, and our own script averages over energy, so counts and shares are approximate.", "A shell's centre is the mean energy of the middle 80% of its filled states, over all its element's atoms, and its marks are the means around their 10% and 90% points. Its count includes its share of the bonds, so a formally empty shell has one too.", "Energies are from the valence-band top, and states are counted down to −12 eV, or −17 for Tl 6s, Tl 6p, Lu 5d and Se 4p. A shell may have gaps between its marks, so its centre is a mean and needn't be a level. Weight in a distant band can pull a mark far out, and the centre too.", "The shares of the highest filled and the lowest empty state are means over any states that are degenerate with them. Those within 0.3 eV can differ, since a flatter band nearby can outweigh that state.", "The rest of the states lies in shells that aren't named, such as most elements' outer s, or in no orbital, as between the atoms. Most metals' empty p shells aren't projected on, so their neighbours' counts and shares take in part of that weight.", "The d shell of Lu is wide enough to take in part of the neighbours' states, so its weight in the filled states can be too high.", "r²SCAN puts Lu's filled 4f levels too high, so their centre is too shallow.", "These states are calculated without spin–orbit coupling, which would split Lu 4f, Se 4p and Tl 6p.", "The remaining notes are on the crystal's structure and ground state.", "Without a U, the gap in r²SCAN+rVV10 of a compound with moments on an open d shell can be several times too narrow.", "r²SCAN+rVV10 can choose the wrong magnetic order, or give one to a crystal that really has none."], "structure": {"cell": {"a": 4.049, "b": 14.303, "c": 10.777}, "sites": [["Tl", "4c", 0, 0.2551, 0.25], ["Lu", "4a", 0, 0, 0], ["Mn", "4c", 0, 0.5456, 0.25], ["Se", "4c", 0, 0.939, 0.25], ["Se", "8f", 0, 0.3689, 0.5509]], "relaxed_in": "r²SCAN+rVV10", "starting_structure": "a calculated one from the Open Quantum Materials Database"}, "values": {"filled_shells": {"Tl 6s": {"electrons_per_atom": 1.9, "centre_eV": -4.5, "lower_mark_eV": -5.8, "upper_mark_eV": -1.3}, "Tl 6p": {"electrons_per_atom": 0.9, "centre_eV": null, "lower_mark_eV": null, "upper_mark_eV": -1.2}, "Lu 5d": {"electrons_per_atom": 2.0, "centre_eV": null, "lower_mark_eV": null, "upper_mark_eV": -1.1}, "Lu 4f": {"electrons_per_atom": 14.0, "centre_eV": -4.55, "lower_mark_eV": -4.6, "upper_mark_eV": -4.5}, "Mn 3d": {"electrons_per_atom": 5.4, "centre_eV": -2.72, "lower_mark_eV": -3.9, "upper_mark_eV": -0.8}, "Se 4p": {"electrons_per_atom": 4.7, "centre_eV": -2.37, "lower_mark_eV": -4.4, "upper_mark_eV": -0.7}}, "shares_within_0.3_eV_of_the_valence_band_top_percent": {"Se 4p": 68, "Mn 3d": 20, "Tl 6s": 5, "Lu 5d": 2, "Tl 6p": 2, "the rest": 3}, "shares_within_0.3_eV_of_the_conduction_band_bottom_percent": {"Mn 3d": 47, "Lu 5d": 31, "Tl 6p": 8, "Se 4p": 8, "the rest": 7}, "shares_of_the_highest_filled_state_percent": {"Se 4p": 70, "Mn 3d": 17, "Tl 6s": 8, "Lu 5d": 2, "Tl 6p": 1, "the rest": 2}, "shares_of_the_lowest_empty_state_percent": {"Mn 3d": 37, "Lu 5d": 31, "Tl 6p": 15, "Se 4p": 8, "the rest": 9}}, "ground_state": {"method": "r²SCAN+rVV10", "program": "our DFT code", "energy_above_hull_meV_per_atom": 31, "magnetic_order": "antiferromagnetic"}, "notes_on_the_results": {"notes": ["Part of Tl 6p lies far down, among the s bands, which pull its lower mark down to −12.6 eV, and can pull its centre too, which comes out at −4.45 eV, so neither is given as a value.", "Part of Lu 5d lies far down, among the s bands, which pull its lower mark down to −12.4 eV, and can pull its centre too, which comes out at −3.69 eV, so neither is given as a value."]}, "run_times": {"this_property": ["Our DFT code, r²SCAN+rVV10 single point with density of states (24 atoms, 48 k-points, 336-point k-mesh for the density of states, spin-polarised): 5.5 min on 16 vCPUs (AMD EPYC)."]}}